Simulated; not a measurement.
{"formula": "Sc16O15", "space_group": "R-3m", "property": "optical response and colour of a metal", "method": {"name": "r²SCAN", "program": "dft", "known_error": "In our tests on 21 metals, its reflectance near 633 nm missed the measured one by 4 percentage points in the median, but by 19 to 28 in copper, TiN and AuAl₂, and in an earlier test by 38 in VN."}, "notes": ["The spectrum is that of independent particles, without local fields or spin–orbit coupling. The free electrons' damping isn't calculated, but taken as 0.1 eV. The transitions between bands are smeared by 0.1 eV, and their lifetimes, which would smooth peaks and dips, are left out.", "A reflectance is a flat surface's at normal incidence, and the colour is that of its mirror reflection in daylight. They and ε are means over polarisations. The film is free-standing and has that mean ε, and the sunlight is AM1.5G. The sphere is far smaller than the wavelength, and a value for a range is a mean over photon energy.", "The lowest plasmon is taken as the first energy at which ε₁ rises through zero with an ε₂ under 2, or under 5 if that zero is sharp. The strongest peak of energy loss can lie far higher."], "structure": {"cell": {"a": 6.297, "c": 30.786}, "sites": [["Sc", "6c", 0, 0, 0.1256], ["Sc", "6c", 0, 0, 0.3765], ["Sc", "18h", 0.1659, 0.8341, 0.2091], ["Sc", "18h", 0.167, 0.833, 0.9581], ["O", "3a", 0, 0, 0], ["O", "6c", 0, 0, 0.2506], ["O", "9d", 0.5, 0, 0.5], ["O", "9e", 0.5, 0, 0], ["O", "18h", 0.1632, 0.8368, 0.0827]], "relaxed_in": "r²SCAN", "starting_structure": "a calculated one from the Materials Project"}, "values": {"unscreened_plasma_energy_of_free_electrons_eV": 3.61, "least_unscreened_plasma_energy_over_polarisations_eV": 3.56, "polarisation_of_plasmon_and_onset": "none, as they are those of the mean ε", "lowest_plasmon_eV": 4.24, "interband_onset_eV": null, "width_of_clear_window_above_plasmon_eV": 0.0, "reflectance_percent": {"450 nm": 72, "550 nm": 80, "633 nm": 87, "650 nm": 87}, "permittivity_at_633_nm": {"ε1": -12, "ε2": 3.3}, "interband_ε2": {"0.5 eV": 138, "0.75 eV": 50, "1 eV": 25, "1.25 eV": 13, "1.5 eV": 6.7, "2 eV": 3.0, "3 eV": 1.8, "5 eV": 0.9}, "plasmonic_quality_−ε1/ε2_at_633_nm": 3.7, "colour_CIELAB": {"L*": 92, "a*": 1, "b*": 7, "C*": 7}, "sunlight_absorbed_by_an_opaque_piece_percent": 17, "daylight_through_a_10_nm_film_percent": 60, "width_of_hyperbolic_range_eV": 0.0, "absorption_of_a_small_sphere_in_water_um2_per_um3": {"400 to 700 nm": 67, "700 to 1350 nm": 2.1}, "mean_interband_ε2_from_800_to_2500_nm": 36}, "ground_state": {"method": "r²SCAN", "program": "dft", "energy_above_hull_meV_per_atom": 86, "magnetic_order": "none"}, "notes_on_the_results": {"notes": ["With the transitions between bands, the lowest plasmon lies at 4.24 eV, where the mean ε₁ rises through zero and ε₂, with the free electrons' part, is 1.1. By axis, the lowest plasmons are: 4.23 eV across c and 4.24 eV along c.", "The mean ε₂ of the transitions between bands is already over 1 at 0.3 eV, the lowest energy that is looked at, so no onset is given. But it falls under 1 higher up. Counting only energies below 5 eV, it stays there longest from 4.52 eV, and that stretch ends at 6.74 eV. It is over 1 at the plasmon, so no clear window, in which it would stay under 1, opens there.", "Between 0.5 and 5 eV, a small sphere of it in water absorbs with its most prominent peak at 2.91 eV, where its cross-section for each volume is 172 μm² per μm³ and ε is −3.4 + 1.8i. The sphere's plasmon needs ε₁ near −3.5 and a small ε₂."]}, "run_times": {"this_property": ["r²SCAN single point with independent-particle optics (31 atoms, 196 k-points, 330 bands, k·p interpolation between the k-points): 1.7 min on 16 vCPUs (AMD EPYC)."]}}